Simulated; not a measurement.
{"formula": "Ti2AuSn", "space_group": "P4/mmm", "property": "Bader charges", "method": {"name": "r²SCAN, with Bader's analysis of the density", "program": "our DFT code", "known_error": "In our tests on over 100 crystals, our DFT code's and VASP's mean charges of an element differed by 0.01 e in the median, and by about 0.3 e at most, in perchlorates, where our DFT code's match a calculation with all the electrons."}, "notes": ["A Bader charge is not an oxidation state: in a salt it's usually smaller, and in an alloy it also counts how the atoms share the space.", "Our own script averages the atoms' charges, and gives any maximum of the density on a bond between two like atoms of a non-metal or metalloid to those atoms.", "Electrons between the atoms, as in an electride, count as an atom's unless the density has a maximum there.", "The values leave out spin–orbit coupling.", "The remaining notes are on the crystal's structure and ground state.", "r²SCAN can give a metal moments that are too large, or that the real one lacks, and can choose the wrong order."], "values": {"mean_charges_e": {"Ti": 1.13, "Au": -1.7, "Sn": -0.56}, "mean_basin_volumes_Å3": {"Ti": 12.1, "Au": 25.1, "Sn": 22.7}}, "structure": {"cell": {"a": 4.116, "c": 4.251}, "sites": [["Ti", "2e", 0, 0.5, 0.5], ["Au", "1a", 0, 0, 0], ["Sn", "1c", 0.5, 0.5, 0]], "relaxed_in": "r²SCAN", "starting_structure": "a calculated one from the Alexandria database"}, "ground_state": {"method": "r²SCAN", "program": "our DFT code", "energy_above_hull_meV_per_atom": 0, "magnetic_order": "antiferromagnetic"}, "run_times": {"this_property": ["Our DFT code, r²SCAN single point with Bader charges (8 atoms, 576 k-points, spin-polarised): 39 s on 4 vCPUs (AMD EPYC)."]}}